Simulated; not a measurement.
{"formula": "Cu2AuPS4", "space_group": "I-42m", "property": "surface energy and band edges", "of": {"face": "(1 1 2)", "terminations": ["half a plane of S, with Cu2AuP at 2.09 Å beneath it as cut", "half a plane of S, with 2 S at 0.18 Å, S at 0.40 Å and Cu2AuP at 0.95 Å beneath it as cut"]}, "method": {"name": "r²SCAN on a slab", "program": "dft"}, "notes": ["The cut leaves half of one plane on each side, and a face that ends in a whole plane can have very different values.", "The cut breaks 6.2 Cu–S (2.29 Å), 3.1 Au–S (2.50 Å) and 1.0 P–S (2.09 Å) bonds per nm², for the two new faces together.", "The slab's two sides differ, so its energy and stress are their means, and any pair of numbers is in the order of the terminations.", "The slab is bare and stoichiometric. A learned potential (PET-OMat) chose its cut.", "The values leave out spin–orbit coupling.", "The remaining notes are on the crystal's structure and ground state.", "r²SCAN puts Cu's and Ag's filled d levels too high, so such a compound's gap is typically 0.6 to 1.1 eV too narrow, and can close."], "caution": "Some of these results are doubtful; see the notes after them.", "values": {"mean_surface_energy_J_per_m2": null, "ionisation_energy_eV": null, "electron_affinity_eV": null}, "structure": {"cell": {"a": 5.42, "c": 9.953}, "sites": [["Cu", "4d", 0, 0.5, 0.25], ["Au", "2a", 0, 0, 0], ["P", "2b", 0, 0, 0.5], ["S", "8i", 0.2173, 0.2173, 0.3738]], "relaxed_in": "r²SCAN", "starting_structure": "a calculated one from the Alexandria database", "slab": {"atoms": 96, "thickness_A": 18.2, "surface_cell": {"a": 6.28, "b": 15.33, "gamma": 90.0}}}, "ground_state": {"method": "r²SCAN", "program": "dft", "energy_above_hull_meV_per_atom": 59, "magnetic_order": "none"}, "notes_on_the_results": {"notes": ["As cut, the slab has an electric field inside, from a polar cut or from charge that passes between its sides, and it wasn't relaxed. Another termination of this face needn't have one. Such a field tilts a slab's levels, and makes its energy depend on its thickness. So its figures are unreliable, and none is given as a value."], "on_the_method": {"known_error": "None applies, since it gives no value."}}, "run_times": {"this_property": ["The learned potential PET-OMat, first guess at the structure, which DFT may not use (8 atoms): 7 s on 4 vCPUs (AMD EPYC).", "The learned potential PET-OMat, screening and relaxations of candidate slabs, 3 runs (at most 128 atoms): from 66 s (1 face) to 13 min (13 faces) on 16 vCPUs (AMD EPYC), summing to 17 min.", "r²SCAN single point, 12 runs: from 20 s (32 atoms, 12 k-points, cell with vacuum) to 4.9 min (96 atoms, 36 k-points, cell with vacuum) on 16 vCPUs (Intel Xeon), summing to 17 min.", "r²SCAN single point, 7 runs: from 17 s (8 atoms, 96 k-points) to 1.7 min (24 atoms, 16 k-points, cell with vacuum) on 4 vCPUs (Intel Xeon), summing to 5.4 min.", "r²SCAN relaxation in a fixed cell, 8 runs (cell with vacuum): from 19 s (24 atoms, 9 k-points, 6 steps) to 3.3 min (80 atoms, 6 k-points, 12 steps) on 16 vCPUs (Intel Xeon), summing to 11 min.", "r²SCAN single point with band energies, 4 runs (cell with vacuum): from 51 s (40 atoms, 16 k-points, bands at 28 k-points) to 10 min (80 atoms, 12 k-points, bands at 17 k-points) on 16 vCPUs (Intel Xeon), summing to 16 min.", "r²SCAN single point with band energies, 2 runs (8 atoms, bands at 1 k-point): 8 s (75 k-points) and 9 s (5×5×5 k-mesh) on 4 vCPUs (Intel Xeon).", "HSE06 single point with band energies (8 atoms, 5×5×5 k-mesh, bands at 3 k-points): 39 s on 16 vCPUs (Intel Xeon).", "HSE06 single point (24 atoms, 9 k-points, cell with vacuum): 65 s on 16 vCPUs (Intel Xeon).", "Together these used 17 vCPU-hours.", "These runs were for 5 cuts of its faces together."]}}